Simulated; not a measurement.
{"material": "amorphous SiO₂/largely crystalline HfO₂ with an oxide layer of 75% Be and 25% Tb", "family": "dipole layers between amorphous silica and largely crystalline hafnia", "design": {"dopant": "Be", "codopant": "Tb", "share": 25}, "added_cations_1e14_per_cm2": {"Be": 5.44, "Tb": 1.81}, "method": "Learned potentials made this structure. NEP89 quenched the two films, and PET-MAD relaxed them, and then, with every mass set to 25 u, melted the middle of the stack at 5000 K, held it at 3200 K for 4.5 ps, cooled it to 1400 K in 9 ps and then to 100 K, and relaxed it. r²SCAN in our DFT code at 500 eV (PAW, Γ point, dipole correction) then relaxed it for up to 12 steps, towards 0.12 eV/Å. Atoms tagged 0 stayed where the potentials put them, and those tagged 2 moved as one body. The undoped stacks' and crystalline oxides' values were calculated beforehand in our DFT code, with the same PAW files. A threshold shift is the vacuum step of a blank, which is the same stack with a layer of HfO₂, less this stack's. The learned potential is poor for open 4f shells, so it melted Y in place of Tb, and only the DFT relaxation tells the two apart. There Tb is trivalent, with its 4f electrons held in the core, so their levels are left out of the gap.", "check_against_measurements": "This method missed its check: for six elements, differences between mean shifts were 0.32 V off, where 0.25 was allowed and predicting no change gives 0.44. That supports a large change's direction, and not its size. The other quantities are unchecked. No measured shift was compared for Be. No measured shift was compared for Tb.", "limits": "There is no silicon channel, gate metal or fixed charge, and the layer was put at the interface by hand. The potentials have no explicit long-range electrostatics. PET-MAD's energies favour large dipoles more than r²SCAN's do, so it probably exaggerates differences between layers. The slab's free faces can set its gap. The melt's height is fixed by an assumed volume for each oxide, which the added thickness mostly repeats.", "note": "This is one small glass. Its step scatters from glass to glass by 0.6 to 1.2 V, depending on the layer, so only the mean of many is a prediction. A state's shares are as our DFT code divides it among the atoms, and another division would give other shares.", "caution": "Some of these results are doubtful; see the notes after them.", "zero_of_the_shifts": "The blank only adds HfO₂ to HfO₂, which should shift nothing, yet its vacuum step lies 0.26 ± 0.05 V from that of the stack with no layer, for an unknown cause. So the zero of these shifts is unsure by about that much, and those from the blank were mostly more negative than the measured ones. This layer's mean shift is negative from the blank and positive from the stack with no layer, so the calculation doesn't show which way it moves a threshold.", "threshold_shift_of_all_cells_V": {"mean": -0.131, "standard_error": 0.073, "cells": 128, "mean_from_the_stack_with_no_layer": 0.133}, "r2SCAN": {"vacuum_step_hafnia_less_silica_eV": -0.982, "slab_gap_eV": 4.154, "highest_filled_state_shares": {"Si": 0.0, "O": 0.96, "Hf": 0.04, "Be": 0.0, "Tb": 0.0}, "lowest_empty_state_shares": {"Si": 0.0, "O": 0.4, "Hf": 0.6, "Be": 0.0, "Tb": 0.0}, "threshold_shift_V": -0.259, "largest_force_left_eV_per_angstrom": 0.116, "dopants": {"Be": {"effective_coordination_number": 2.87, "oxygen_bond_angstrom": 1.547, "share_of_its_oxygens_on_Si": 0.56, "share_of_its_oxygens_on_Hf": 0.5}, "Tb": {"effective_coordination_number": 5.25, "oxygen_bond_angstrom": 2.284, "share_of_its_oxygens_on_Si": 0.5, "share_of_its_oxygens_on_Hf": 0.58}}, "Si_O_Si_bridges": 38, "oxygens_on_one_Si": 20, "O_O_bonds": 0}, "structure_from_the_learned_potentials": {"cell_angstrom": [10.5, 10.5, 28.0], "elements": "Si Si O O O O Si Si O Si Si Si O O Si O O O O O Si Si Si O Si Si O O Si Si O Si O O O O O Si Si O O O O O O O O O O O Si O Si O O O Si O O O Si O O O O O O O O Si Si O O O O O Hf Hf Hf O O O Hf O O O O O Hf O Hf O Hf O O O O Hf O O Hf O Hf Hf Hf O O Hf Hf O Hf O O O O O Hf O O O O O Hf Hf Hf O Hf O Hf O O O O O O Hf O O O O O Hf O Hf O Be O O Tb Be O O O O O Be Be Tb O Be Be", "tags": "11101110100010000010101010011111000100001110011001001010010111100110010111211111121212222121212112221222111211222212111221212112221111222222112111111111111111111", "positions_angstrom": [[1.399, 8.988, 15.78], [8.07, 1.13, 9.214], [1.946, 6.004, 9.858], [2.651, 1.291, 7.252], [3.136, 2.961, 15.096], [3.042, 0.968, 13.126], [7.211, 2.984, 14.893], [8.625, 1.405, 6.142], [9.655, 3.576, 11.148], [2.862, 2.906, 7.182], [1.826, 6.92, 8.535], [10.411, 3.842, 6.093], [8.439, 2.027, 15.389], [6.499, 3.457, 7.416], [7.624, 4.631, 7.46], [4.256, 3.054, 6.261], [7.015, 5.874, 6.636], [8.949, 10.359, 5.72], [8.899, 1.37, 12.741], [7.37, 8.236, 5.594], [1.749, 0.598, 12.264], [3.783, 0.12, 7.29], [3.996, 3.226, 10.023], [3.461, 9.398, 6.258], [9.734, 1.966, 11.496], [7.291, 8.768, 8.8], [8.755, 1.414, 7.786], [4.411, 8.038, 16.496], [6.664, 5.236, 12.888], [8.203, 7.496, 11.617], [4.582, 1.742, 10.098], [6.846, 3.971, 9.956], [2.096, 7.242, 5.389], [6.136, 8.044, 7.91], [7.091, 1.838, 5.656], [3.108, 3.574, 11.279], [9.135, 4.276, 7.006], [0.604, 6.722, 5.876], [6.324, 7.329, 6.447], [3.176, 3.6, 8.641], [2.866, 6.009, 14.731], [0.116, 8.355, 14.932], [7.25, 2.414, 9.81], [7.843, 4.937, 9.024], [9.776, 2.42, 5.511], [7.538, 8.011, 10.213], [1.533, 8.474, 9.046], [1.421, 3.504, 6.676], [3.222, 7.095, 7.712], [7.082, 6.776, 12.627], [3.409, 7.758, 6.234], [8.639, 8.682, 7.841], [4.202, 8.634, 15.066], [4.869, 7.239, 5.725], [3.574, 8.091, 10.598], [10.0, 7.893, 5.612], [8.78, 8.806, 6.193], [2.161, 10.319, 10.895], [7.026, 10.352, 9.048], [5.079, 5.205, 13.22], [3.827, 6.244, 13.429], [5.422, 10.054, 11.763], [5.288, 4.263, 9.902], [5.224, 0.85, 7.065], [3.758, 9.966, 8.75], [9.272, 6.308, 11.333], [6.902, 3.632, 16.372], [0.204, 5.249, 5.256], [0.657, 6.54, 7.494], [2.757, 9.235, 9.834], [5.748, 2.313, 6.544], [9.322, 1.008, 10.235], [3.661, 6.478, 18.922], [6.677, 0.677, 17.021], [8.033, 2.5, 22.739], [9.067, 3.97, 17.928], [0.389, 6.118, 15.003], [4.378, 4.695, 18.839], [5.016, 7.895, 18.462], [7.473, 4.352, 13.974], [3.831, 9.716, 18.692], [2.783, 6.004, 22.732], [7.785, 9.525, 17.433], [10.475, 2.502, 22.682], [0.655, 10.315, 13.18], [8.035, 5.998, 22.734], [2.776, 9.503, 22.736], [10.428, 7.755, 20.725], [9.18, 7.752, 22.311], [1.252, 10.399, 16.51], [6.593, 9.499, 21.211], [0.871, 4.767, 16.378], [9.18, 0.749, 22.314], [0.831, 5.982, 19.088], [7.706, 4.246, 20.922], [6.43, 9.545, 19.081], [0.878, 2.078, 18.847], [3.927, 0.751, 22.312], [5.179, 0.75, 20.727], [7.708, 0.747, 20.925], [3.03, 4.528, 16.127], [5.179, 7.749, 20.725], [3.927, 7.752, 22.308], [3.929, 4.252, 22.313], [2.467, 0.62, 18.056], [9.085, 0.596, 18.217], [1.537, 7.721, 16.836], [1.343, 6.004, 21.205], [9.278, 10.154, 13.713], [2.654, 9.003, 14.78], [6.593, 5.998, 21.21], [7.707, 7.751, 20.923], [5.179, 4.25, 20.728], [10.43, 0.751, 20.726], [3.741, 2.046, 18.803], [10.476, 6.004, 22.679], [0.532, 7.884, 18.55], [4.821, 4.927, 16.912], [0.864, 1.933, 11.767], [2.457, 7.755, 20.917], [2.458, 0.754, 20.92], [1.042, 9.78, 19.094], [6.592, 2.497, 21.212], [8.032, 2.236, 17.473], [1.34, 9.504, 21.206], [6.606, 2.396, 19.018], [5.291, 0.829, 18.533], [10.471, 9.504, 22.681], [1.344, 2.503, 21.208], [2.782, 2.503, 22.737], [2.567, 4.125, 18.051], [8.404, 9.386, 15.459], [6.24, 5.905, 19.056], [4.552, 7.718, 13.67], [5.218, 9.499, 22.679], [9.18, 4.248, 22.309], [5.224, 2.499, 22.685], [5.226, 6.003, 22.685], [8.028, 9.5, 22.744], [2.458, 4.253, 20.922], [3.939, 0.746, 16.612], [0.524, 4.136, 18.353], [10.43, 4.249, 20.723], [4.213, 1.346, 14.7], [2.818, 6.169, 12.207], [5.165, 9.303, 12.966], [9.032, 6.461, 15.674], [0.368, 5.106, 13.44], [7.392, 5.634, 17.164], [10.357, 0.757, 19.128], [5.938, 2.213, 14.277], [9.416, 8.222, 17.566], [7.262, 4.51, 11.48], [6.784, 7.771, 17.29], [5.096, 9.859, 14.453], [5.033, 0.559, 10.814], [9.234, 8.04, 15.822], [1.285, 4.504, 11.584], [8.716, 8.784, 12.458], [2.918, 6.789, 10.833], [8.859, 4.867, 11.303]]}, "structure_after_r2SCAN": {"cell_angstrom": [10.5, 10.5, 28.0], "elements": "Si Si O O O O Si Si O Si Si Si O O Si O O O O O Si Si Si O Si Si O O Si Si O Si O O O O O Si Si O O O O O O O O O O O Si O Si O O O Si O O O Si O O O O O O O O Si Si O O O O O Hf Hf Hf O O O Hf O O O O O Hf O Hf O Hf O O O O Hf O O Hf O Hf Hf Hf O O Hf Hf O Hf O O O O O Hf O O O O O Hf Hf Hf O Hf O Hf O O O O O O Hf O O O O O Hf O Hf O Be O O Tb Be O O O O O Be Be Tb O Be Be", "tags": "11101110100010000010101010011111000100001110011001001010010111100110010111211111121212222121212112221222111211222212111221212112221111222222112111111111111111111", "positions_angstrom": [[1.689, 9.129, 15.654], [8.098, 1.12, 9.223], [1.994, 5.983, 9.831], [2.651, 1.291, 7.252], [3.539, 3.151, 14.992], [3.246, 1.103, 13.023], [7.478, 3.09, 14.864], [8.625, 1.405, 6.142], [9.729, 3.526, 11.11], [2.862, 2.906, 7.182], [1.826, 6.92, 8.535], [10.411, 3.842, 6.093], [8.798, 2.27, 15.34], [6.499, 3.457, 7.416], [7.624, 4.631, 7.46], [4.256, 3.054, 6.261], [7.015, 5.874, 6.636], [8.949, 10.359, 5.72], [9.08, 1.296, 12.723], [7.37, 8.236, 5.594], [1.939, 0.67, 12.219], [3.783, 0.12, 7.29], [4.055, 3.204, 9.98], [3.461, 9.398, 6.258], [9.848, 1.923, 11.456], [7.291, 8.768, 8.8], [8.755, 1.414, 7.786], [4.728, 8.191, 16.335], [6.842, 5.296, 12.885], [8.391, 7.465, 11.513], [4.661, 1.735, 9.892], [6.877, 3.962, 9.973], [2.096, 7.242, 5.389], [6.136, 8.044, 7.91], [7.091, 1.838, 5.656], [3.218, 3.491, 11.28], [9.135, 4.276, 7.006], [0.604, 6.722, 5.876], [6.324, 7.329, 6.447], [3.176, 3.6, 8.641], [3.048, 6.18, 14.638], [0.398, 8.446, 14.844], [7.305, 2.413, 9.824], [7.843, 4.937, 9.024], [9.776, 2.42, 5.511], [7.612, 7.994, 10.18], [1.536, 8.465, 9.065], [1.421, 3.504, 6.676], [3.222, 7.095, 7.712], [7.279, 6.813, 12.565], [3.409, 7.758, 6.234], [8.639, 8.682, 7.841], [4.476, 8.767, 14.903], [4.869, 7.239, 5.725], [3.626, 8.062, 10.542], [10.0, 7.893, 5.612], [8.78, 8.806, 6.193], [2.268, 10.335, 10.869], [7.026, 10.352, 9.048], [5.269, 5.281, 13.251], [4.016, 6.334, 13.33], [5.523, 10.026, 11.496], [5.326, 4.27, 9.899], [5.224, 0.85, 7.065], [3.758, 9.966, 8.75], [9.399, 6.242, 11.18], [7.074, 3.655, 16.353], [0.204, 5.249, 5.256], [0.657, 6.54, 7.494], [2.786, 9.212, 9.83], [5.748, 2.313, 6.544], [9.377, 0.971, 10.204], [4.004, 6.66, 18.828], [7.037, 0.826, 16.915], [8.386, 2.681, 22.617], [9.394, 4.147, 17.803], [0.664, 6.216, 14.904], [4.729, 4.889, 18.723], [5.338, 8.082, 18.325], [7.695, 4.514, 14.008], [4.186, 9.885, 18.546], [3.136, 6.186, 22.61], [8.116, 9.674, 17.336], [10.827, 2.684, 22.56], [0.912, 10.355, 13.166], [8.388, 6.18, 22.612], [3.129, 9.685, 22.614], [10.781, 7.937, 20.603], [9.532, 7.933, 22.189], [1.538, 10.547, 16.368], [6.945, 9.681, 21.089], [1.195, 4.891, 16.273], [9.533, 0.93, 22.192], [1.172, 6.156, 18.962], [8.058, 4.428, 20.8], [6.771, 9.711, 18.969], [1.218, 2.241, 18.697], [4.279, 0.932, 22.19], [5.532, 0.931, 20.605], [8.061, 0.929, 20.804], [3.355, 4.705, 16.031], [5.532, 7.93, 20.603], [4.28, 7.934, 22.187], [4.282, 4.433, 22.191], [2.806, 0.77, 17.887], [9.433, 0.737, 18.126], [1.875, 7.892, 16.734], [1.696, 6.186, 21.084], [9.54, 10.069, 13.609], [2.927, 9.14, 14.638], [6.946, 6.18, 21.088], [8.06, 7.932, 20.802], [5.532, 4.431, 20.606], [10.783, 0.932, 20.604], [4.077, 2.186, 18.62], [10.828, 6.185, 22.557], [0.88, 8.053, 18.441], [5.143, 5.195, 16.779], [0.984, 1.939, 11.681], [2.81, 7.936, 20.795], [2.811, 0.935, 20.798], [1.39, 9.96, 18.966], [6.945, 2.678, 21.09], [8.407, 2.394, 17.396], [1.693, 9.686, 21.084], [6.956, 2.557, 18.925], [5.65, 1.005, 18.42], [10.824, 9.686, 22.559], [1.696, 2.684, 21.086], [3.134, 2.685, 22.615], [2.916, 4.304, 17.948], [8.677, 9.438, 15.359], [6.586, 6.047, 18.936], [4.741, 7.816, 13.496], [5.57, 9.681, 22.557], [9.533, 4.429, 22.187], [5.576, 2.681, 22.563], [5.578, 6.185, 22.563], [8.381, 9.681, 22.622], [2.81, 4.434, 20.8], [4.246, 0.862, 16.42], [0.859, 4.308, 18.24], [10.782, 4.43, 20.601], [4.504, 1.482, 14.541], [3.034, 6.1, 12.113], [5.324, 9.36, 12.755], [9.326, 6.574, 15.616], [0.548, 5.175, 13.368], [7.636, 5.744, 16.983], [10.726, 0.912, 19.005], [6.278, 2.285, 14.157], [9.756, 8.37, 17.468], [7.347, 4.491, 11.486], [7.093, 7.935, 17.189], [5.354, 9.968, 14.223], [5.119, 0.484, 10.504], [9.544, 8.133, 15.786], [1.381, 4.477, 11.512], [9.036, 8.711, 12.312], [3.03, 6.735, 10.76], [8.943, 4.817, 11.219]]}, "notes_on_the_results": {"known_limit": "Where our DFT code holds a lanthanide's 4f shell in the core, it uses pslibrary's PAW files with an added f projector. That projector was set by agreement with VASP, so a repeat in VASP isn't wholly independent. "}, "run_times": ["melt and quench of 2 cells with the learned potential PET-MAD, 64 runs (161 atoms): 2,638 to 6,477 s each on 4 vCPUs (AMD EPYC, Intel Xeon).", "r²SCAN relaxation in our DFT code, 128 runs (161 atoms): 132 to 972 s each on 16 vCPUs (AMD EPYC, Intel Xeon).", "HSE06 single point in our DFT code, 4 runs (161 atoms): 801 to 875 s each on 16 vCPUs (AMD EPYC, Intel Xeon)."]}